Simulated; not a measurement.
{"formula": "Mo2Ni8Pd", "space_group": "C2/m", "property": "electric field gradients and quadrupole couplings", "method": {"name": "r²SCAN", "program": "our DFT code", "known_error": "In our tests on 74 crystals, none a known magnet or with a U, 83 quadrupole couplings lay typically 10% from the measured ones, but small ones can be far off, and in four salts with nearly degenerate d orbitals Fe's Mössbauer splittings were mostly 1.6 to 3 times too large."}, "notes": ["The gradients are for atoms at rest. Vzz is the tensor's principal value of largest size. A coupling is the size of eQVzz/h, for the isotope's tabulated quadrupole moment Q (Stone, IAEA, INDC(NDS)-0833, 2021). A site's number counts its element's sites in the structure's order.", "The gradient at Pd is what is left of large parts that cancel. In our repeats of gradients over 0.3 × 10²¹ V/m² that passed our other checks, our DFT code's and VASP's sizes differed by over a quarter at 3 of 36 sites of Pd and 12 of 55 of Pt.", "The gradient at Ni1, Ni2, Ni3 and Ni4 is less sure than the known error says. In our repeats of gradients over 0.3 × 10²¹ V/m² that passed our other checks, our DFT code's and VASP's sizes differed by over a quarter at 17 of 48 sites of Ni and 12 of 44 of Ir, against 4% of all others.", "The gradients are those of the magnetic state, whose order, uneven filling of the orbitals or slight distortion can give a site a gradient or an asymmetry that the structure's symmetry forbids. Where it makes a site's atoms differ, the largest is given. An NQR line leaves out the hyperfine field of that order, which would split it.", "The remaining notes are on the crystal's structure and ground state.", "r²SCAN can give a metal moments that are too large, or that the real one lacks, and can choose the wrong order."], "caution": "Some of these results are doubtful; see the notes after them.", "structure": {"cell": {"a": 13.181, "b": 3.526, "c": 5.793, "beta": 105.22}, "sites": [["Mo", "4i", 0.2752, 0, 0.3542], ["Ni", "4i", 0.0876, 0, 0.4548], ["Ni", "4i", 0.1807, 0, 0.9096], ["Ni", "4i", 0.3609, 0, 0.8171], ["Ni", "4i", 0.4547, 0, 0.2815], ["Pd", "2a", 0, 0, 0]], "relaxed_in": "r²SCAN", "starting_structure": "a calculated one from the Alexandria database"}, "values": {"sites": {"Mo": {"Vzz_1e21_V_per_m2": 1.17, "asymmetry": 0.99, "isotope": "95Mo", "quadrupole_coupling_size_MHz": 0.621, "highest_NQR_line_MHz": 0.165}, "Ni1": {"Vzz_1e21_V_per_m2": 1.21, "asymmetry": 0.47, "isotope": "61Ni", "quadrupole_coupling_size_MHz": 4.75, "highest_NQR_line_MHz": 2.46}, "Ni2": {"Vzz_1e21_V_per_m2": -1.58, "asymmetry": 0.48, "isotope": "61Ni", "quadrupole_coupling_size_MHz": 6.18, "highest_NQR_line_MHz": 3.21}, "Ni3": {"Vzz_1e21_V_per_m2": 1.36, "asymmetry": 0.93, "isotope": "61Ni", "quadrupole_coupling_size_MHz": 5.31, "highest_NQR_line_MHz": 3.02}, "Ni4": {"Vzz_1e21_V_per_m2": 1.93, "asymmetry": 0.64, "isotope": "61Ni", "quadrupole_coupling_size_MHz": 7.57, "highest_NQR_line_MHz": 4.04}, "Pd": {"Vzz_1e21_V_per_m2": 1.8, "asymmetry": 0.93, "isotope": "105Pd", "quadrupole_coupling_size_MHz": 28.8, "highest_NQR_line_MHz": 7.7}}}, "ground_state": {"method": "r²SCAN", "program": "our DFT code", "energy_above_hull_meV_per_atom": 87, "magnetic_order": "ferromagnetic"}, "notes_on_the_results": {"notes": ["By Löwdin's projections, Mo's d orbitals hold 5.42 electrons, and dxy + dx²−y² − (dxz + dyz)/2 − dz² is +0.06, with z along the axis of Vzz. These counts move charge from anions to cations, so they compare only between sites with like neighbours, and to about 0.03 electron. A positive imbalance makes Vzz more positive, but uneven p orbitals, which aren't counted, often outweigh it.", "At Ni1, Ni2, Ni3, Ni4 and Pd, a coarser mesh of k-points may change the gradient by up to a quarter, or by 0.04 × 10²¹ V/m² where it is small.", "Where the asymmetry is near 1, Vzz's sign and axis say little."]}, "run_times": {"this_property": ["Our DFT code, r²SCAN single point with electric field gradients, 2 runs (11 atoms, spin-polarised): 71 s (756 k-points) and 2.0 min (1,440 k-points) on 16 vCPUs (AMD EPYC).", "Our DFT code, r²SCAN single point (11 atoms, 756 k-points, spin-polarised): 69 s on 16 vCPUs (AMD EPYC).", "Together these used 70 vCPU-minutes."]}}